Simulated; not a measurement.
{"fragment": "Co(acac)2", "formula": "CoC10H14O4", "covered_by": "C2H5*, 7 in the cell, or 4.4 a nm²", "abbreviations": {"acac": "acetylacetonate, C5H7O2"}, "face": "CoAl(110)", "about": "Part of a network of reactions for the thermal atomic layer deposition of CoAl on itself. The slab was cut from the crystal at rev-vdW-DF2's lattice (a = 2.839 Å), and is 6.2 Å thick, with its lowest 50% of atoms held and Al and Co outermost. It's the face that NiAl and RhAl have lowest in rev-vdW-DF2, and its surface energy is 5% above that of CoAl's own lowest, (210), at the middle of the film's range of chemical potentials. In rev-vdW-DF2's tests of this slab with Cl, CO and an adatom, a finer k-mesh than the energies' moved an energy of adsorption by up to 0.02 eV (0.8%), a wider cell (where the site was the same) by 0.006 eV (0.3%), and more held layers by 0.04 eV (1.9%), where the percentages are of those energies' mean size. The clean slab has no moment in rev-vdW-DF2, but r²SCAN+rVV10 has a magnetic state that is 41 meV an atom lower, which isn't used.", "method": "Plane-wave PAW DFT in our DFT code. rev-vdW-DF2 made the structures and vibrations, from starts that learned potentials proposed, and r²SCAN+rVV10, optB88-vdW and RPBE are single points on those structures. optB88-vdW is close kin to rev-vdW-DF2, so their agreement shows little. RPBE has no dispersion, so it binds large fragments too weakly, to the slab and to each other. A star marks what is adsorbed. Energies are electronic, with no zero-point energy unless they say so. PET-MAD ran with D3 dispersion. The slab is Al56Co56, with its lowest 56 atoms held, in a cell of 1.60 nm² by 27.5 Å, with a dipole correction. Its k-mesh is 2×2 shifted for structures and 2×2 shifted for energies, which are extrapolated from a Gaussian smearing of 0.2 eV. Each energy had a search for lower electronic states. rev-vdW-DF2's also tested for a magnet, and the other methods have spin only where it found one. In a bond or a structure the slab's atoms are marked (s) and the layer's (l), and z is from the slab's highest atom under the layer alone. Atoms count as bonded within 1.22 times the sum of their covalent radii plus 0.1 Å, and hollows of different stacking aren't told apart. Wavenumbers are with the slab held still, so by the reduced mass the stretch of a bond to one of its atoms is too low, by up to about half where that atom is much the lighter. The layer is held still too, so the stretch of a heavy atom's bond to one of its light atoms can be several times too low. The layer's copies are spectators, and whatever the equation names is added to them. Every structure has that same count, which stay whole on the slab but are arranged anew, and its energy is taken against the layer alone, as its own search arranged it, which needn't be the lowest way. What is added can squeeze the spectators into the rest of a small cell, which can cost more than on a wide face at this coverage. Only a metal atom that is added, bare or in a complex, may bond to spectators, and not if one of its ligands is their like. Any other bond to one counts as another species, and so as another step. Whether such a layer would form, or last at a process's temperature, isn't tested here.", "the_layer_alone_in_rev-vdW-DF2": {"copies_by_their_bonds": {"C to 1 Al and 2 Co": 5, "C to 1 Al and 2 Co; H to 1 Co": 2}}, "known_errors": ["Against 9 binding energies of H, O and small molecules on Ru, Rh and Ir, derived from measurements, the mean absolute error was 0.33 eV (29% of the mean size) in rev-vdW-DF2, 0.49 (43%) in r²SCAN+rVV10, 0.33 (29%) in optB88-vdW and 0.29 (25%) in RPBE. In rev-vdW-DF2, all of them were too strong. RPBE's error is mostly that of NH₃ and two alkanes, which it binds too weakly or not at all. In rev-vdW-DF2, 7 differences between them of over 0.2 eV (0.61 on average) were 25% off, and 100% had the right sign. So rev-vdW-DF2 missed our pass mark (0.2 eV and 25%, with differences under 50% off and 85% right in sign). Trends between faces are barely tested. No measured case had a halogen, a precursor or a large ligand, or was on Mo or a compound.", "In all 26 whole reactions that were checked against tabulated enthalpies (of metal halides, carbonyls and RuO₄), all four methods put the way from the gaseous precursor to the film too far uphill, by a mean 1.6 to 1.9 eV a molecule (47% to 57% of the mean size). Their spread doesn't show this error, and how it's shared among the steps is unknown.", "That check is of clean faces. Among spectators only two values were checked, water's binding among O on Ru and CO's barrier to burning among O on Rh (with 0.44 of a layer, against the measured 0.5), and the mean absolute error was 0.18 eV (20% of the mean size) in rev-vdW-DF2, 0.33 (37%) in r²SCAN+rVV10, 0.18 (21%) in optB88-vdW and 0.27 (30%) in RPBE. These are too few for a pass.", "A lower arrangement may exist. A fragment that is no step's reactant has seldom had such a start.", "Of 161 random states and tops on covered faces, a search twice as long from another seed found one lower by over 0.1 eV for 29 (18%), by 1.12 eV at most, and only a higher one for 25. It found one for 1 of the 2 that had none.", "In 14 random cases with no spin in the narrower cells, VASP's r²SCAN+rVV10 gave the saddles' heights over their two ends within 0.008 eV of this program's on average (1.0% of their mean size), and 0.04 eV at worst."], "search": "The learned potential PET-MAD relaxed 56 starts, and then 32 changes to the lowest. The starts brought the free molecule down onto the layer or into a hole in it, or took its poses from the clean face, so a lower form may lie behind a barrier. One more had DFT's state on the clean face, held while the spectators settled. Another learned potential relaxed the lowest again. DFT relaxed 5 of the proposed structures.", "reaction": "Co(acac)2(g) → Co(acac)2*", "its_energy_eV": {"covered": {"rev-vdW-DF2": -0.92, "optB88-vdW": -1.26, "RPBE": 0.58, "range": "1.84 eV, 200% of their mean size (0.34 eV without RPBE)", "signs": "differ, but only by RPBE's"}, "clean": {"rev-vdW-DF2": -3.23, "optB88-vdW": -3.06, "RPBE": 0.22}}, "rise_from_the_clean_face_eV": {"rev-vdW-DF2": 2.31, "optB88-vdW": 1.81, "RPBE": 0.36, "range": "1.95 eV, 131% of their mean size (0.50 eV without RPBE)", "signs": "agree"}, "in_rev-vdW-DF2": {"bonded": "it lies clear of the slab", "bonded_on_the_clean_face": "Co to 2 Al and 2 Co; C to 1 Co (×4); O to 1 Co (×2); C to 1 Al and 1 Co; O to 1 Al; C to 1 Al; O to 2 Al and 1 Co", "bonds_to_the_slab_Å": "none, and the nearest contact is 3.18 Å", "own_bonds_Å": {"C2–C6": 1.5, "Co1–O7": 1.84, "C6–O7": 1.29, "C6–C8": 1.4, "C8–C10": 1.4, "C10–C11": 1.5, "Co1–O15": 1.84, "C10–O15": 1.29, "C16–C20": 1.51, "Co1–O21": 1.84, "C20–O21": 1.29, "C20–C22": 1.4, "C22–C24": 1.4, "C24–C25": 1.5, "Co1–O29": 1.84, "C24–O29": 1.29}, "bader_charge_e": -0.12, "bader_charges_e": {"Co1": 1.11, "C2": 0.02, "C6": 0.73, "O7": -1.08, "C8": -0.05, "C10": 0.72, "C11": 0.02, "O15": -1.08, "C16": 0.01, "C20": 0.72, "O21": -1.09, "C22": -0.06, "C24": 0.72, "C25": 0.01, "O29": -1.08}, "work_function_eV": {"the_layer_alone": 3.65, "with_it": 3.88}, "moment_of_the_cell_μB": 0.88, "wavenumbers_cm-1": "34 35 46 50 54 59 63 81 83 95 104 113 118 157 170 174 183 194 219 263 267 278 318 354 375 411 450 464 477 524 526 606 644 656 677 685 698 761 778 929 935 940 941 998 1001 1002 1005 1010 1013 1014 1020 1167 1172 1276 1279 1340 1343 1345 1348 1355 1385 1405 1413 1416 1419 1423 1424 1431 1438 1502 1509 1515 1518 2915 2938 2940 2942 2994 2995 2998 3000 3029 3039 3043 3043 3104 3135", "to_the_nearest_spectators_Å": ["H23–H(l) 2.08", "O21–H(l) 2.35", "H27–H(l) 2.47"], "structure_Å": "Co1 0.00 0.00 5.20; C2 3.83 -1.42 5.88; H3 4.15 -0.62 6.57; H4 4.25 -1.17 4.89; H5 4.25 -2.38 6.21; C6 2.33 -1.45 5.80; O7 1.78 -0.32 5.51; C8 1.62 -2.64 5.98; H9 2.18 -3.55 6.24; C10 0.23 -2.73 5.84; C11 -0.48 -4.04 5.99; H12 -1.32 -3.93 6.70; H13 -0.91 -4.34 5.02; H14 0.19 -4.84 6.34; O15 -0.52 -1.73 5.55; C16 0.50 4.02 4.29; H17 1.04 4.30 5.21; H18 -0.20 4.83 4.01; H19 1.25 3.91 3.49; C20 -0.22 2.71 4.50; O21 0.53 1.74 4.89; C22 -1.59 2.60 4.26; H23 -2.13 3.49 3.94; C24 -2.30 1.40 4.42; C25 -3.77 1.34 4.11; H26 -4.27 0.62 4.77; H27 -3.92 1.00 3.06; H28 -4.25 2.33 4.20; O29 -1.77 0.29 4.80; H(l) -3.53 5.01 3.67; H(l) 2.53 1.40 3.71; H(l) -5.56 -0.80 2.73"}, "notes": ["Each method takes the free molecule at its own lowest spin, with 1 unpaired electron in rev-vdW-DF2, but 3 in r²SCAN+rVV10. On the surface they all began from rev-vdW-DF2's spin, so one that favours another may bind it too weakly, by up to several tenths of an eV.", "Co(acac)2* is bound differently on the clean face (Co to 2 Al and 2 Co; C to 1 Co (×4); O to 1 Co (×2); C to 1 Al and 1 Co; O to 1 Al; C to 1 Al; O to 2 Al and 1 Co), so the two faces' values are of unlike states."], "doubts": ["Some of these results are doubtful; see the notes after them."], "notes_on_the_results": {"doubts": ["Co(acac)2* has a moment, but r²SCAN+rVV10 would make the whole slab a magnet. So that method ran without spin, and its energy includes rev-vdW-DF2's change with spin, of -0.27 eV.", "Co(acac)2* on the clean face has a moment, but r²SCAN+rVV10 would make the whole slab a magnet. So that method ran without spin, and its energy includes rev-vdW-DF2's change with spin, of -0.01 eV.", "Co(acac)2* on the clean face had the program's warning on its electronic state: unconfirmed state."]}, "run_times": ["a search for a fragment's layers with the learned potential PET-MAD (224 atoms): 10,011 s on 16 vCPUs (AMD EPYC).", "anneals by molecular dynamics, and relaxations with a learned potential, and not DFT (161 atoms): 158 s on one shared H100.", "relaxations with a learned potential, and not DFT, 2 runs (161 to 190 atoms): 2 to 6 s each on one shared H100.", "rev-vdW-DF2 relaxation of a slab in our DFT code, 9 runs (161 to 190 atoms): 168 to 4,541 s each on 16 vCPUs (AMD EPYC, Intel Xeon).", "rev-vdW-DF2 single point on a slab in our DFT code, with a search for lower electronic states, 5 runs (161 to 190 atoms): 65 to 1,598 s each on 16 vCPUs (AMD EPYC).", "a search for a fragment's poses with the learned potential PET-MAD (141 atoms): 2,427 s on 16 vCPUs (AMD EPYC).", "a search for a fragment's poses among spectators with the learned potential PET-MAD (190 atoms): 1,102 s on 16 vCPUs (AMD EPYC).", "a search for spectators' places around a held fragment with the learned potential PET-MAD (190 atoms): 583 s on 16 vCPUs (Intel Xeon).", "r²SCAN+rVV10 single point on a slab in our DFT code, with a search for lower electronic states, 2 runs (161 to 190 atoms): 278 to 363 s each on 16 vCPUs (AMD EPYC).", "optB88-vdW single point on a slab in our DFT code, with a search for lower electronic states, 2 runs (161 to 190 atoms): 84 to 1,465 s each on 16 vCPUs (AMD EPYC).", "RPBE single point on a slab in our DFT code, with a search for lower electronic states, 2 runs (161 to 190 atoms): 91 to 1,828 s each on 16 vCPUs (AMD EPYC).", "rev-vdW-DF2 force constants of an adsorbate by finite differences in our DFT code, 5 runs (190 atoms): 2,608 to 3,418 s each on 16 vCPUs (AMD EPYC)."]}